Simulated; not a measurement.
{"formula": "Ba3Cu2O5", "space_group": "Immm", "property": "lattice thermal conductivity", "of": {"temperature_K": 300}, "method": {"name": "the phonons' Boltzmann equation with three-phonon, four-phonon and isotope scattering but none by spins, and wave-like tunnelling between branches, on forces from r²SCAN", "program": "The DFT code, phono3py 4.13 and FourPhonon 1.3, with our own scripts for the force constants", "known_error": "In our test of r²SCAN near 300 K on 44 crystals that are bonded in three dimensions, it lay typically 13% above single crystals' measured values and 50% above polycrystals', and one in ten was off by a factor of 2. None of those was a metal or a magnet, or held hydrogen."}, "notes": ["The crystal is taken as perfectly ordered, and any mixing of its elements on one kind of site, as in a solid solution, would usually lower the conductivity, and greatly if their masses differ widely.", "The conductivity is a mean over directions, for the perfect lattice as it is at 0 K, whether or not that survives to this temperature.", "The force constants were fitted to the forces in 64 randomly displaced supercells, with Born charges found by perturbation theory with PBEsol+U, on the crystal as relaxed in that, with a U of 7 eV on Cu.", "The strongest bonds set the cubic forces' share, which says little of a loosely held atom.", "The carriers' medians are weighted by the heat that each mode carries, and that of the free path needn't be the product of the other two. These medians follow whichever modes still carry the heat, so more scattering can raise them.", "Branches are counted from the lowest at each wavevector.", "The phonons' mesh has 1,014 wavevectors, and a listed mode's share of the heat is that of all its equivalent wavevectors together. The modes nearest Γ also stand for the longer waves that the mesh misses, so their shares, and those of the lowest frequencies, depend on the mesh.", "Tunnelling between branches is in the conductivity, and is left out of the shares of the heat and of the medians.", "The grains' walls are taken to scatter every phonon. The values by axis within one grain have the bulk crystal's tunnelling.", "An element's sites are numbered in the order in which the structure lists them.", "The heat capacity and the diffusivity too are the vibrations' alone.", "Wavevectors q are in the reciprocal axes of the conventional cell.", "The remaining notes are on the crystal's structure and ground state.", "r²SCAN can choose the wrong magnetic order, or give one to a crystal that really has none."], "caution": "The crystal's structure or ground state is in some doubt; see the notes after the results.", "values": {"conductivity_W_per_m_K": 4.6, "conductivity_by_axis_W_per_m_K": {"a": 4.4, "b": 5.0, "c": 4.2}, "isotopically_pure_conductivity_W_per_m_K": 4.6, "conductivity_in_100_nm_grains_W_per_m_K": 3.0, "conductivity_by_axis_within_one_100_nm_grain_W_per_m_K": {"a": 3.2, "b": 3.7, "c": 2.2}, "frequency_below_which_heat_is_carried_in_100_nm_grains_cm-1": {"50%": 76, "90%": 242}, "percent_of_heat_by_the_lowest_three_branches_in_100_nm_grains": 52, "lattice_thermal_diffusivity_mm2_per_s": 2.0, "isochoric_heat_capacity_MJ_per_m3_K": 2.26, "heat_carriers": {"median_free_path_nm": 27, "median_speed_km_per_s": 2.6, "median_lifetime_ps": 10, "percent_of_heat_capacity_that_carries_half_the_heat": 0.81}, "frequency_below_which_heat_is_carried_cm-1": {"50%": 52, "90%": 177}, "percent_of_heat_by_frequency_cm-1": {"0 to 50": 48, "50 to 100": 31, "100 to 150": 9, "150 to 200": 4, "200 to 250": 2, "250 to 300": 2, "over 300": 4}, "percent_of_heat_by_branch": {"1": 17, "2": 30, "3": 19, "4": 5, "5": 5, "6": 3, "7 to 30": 20}, "modes_that_carry_the_most_heat": [{"branch": 2, "at": "q = (0, 0, 1/3)", "equivalent_wavevectors": 2, "frequency_cm-1": 16, "speed_km_per_s": 2.9, "lifetime_ps": 550, "percent_of_heat": 8.2}, {"branch": 2, "at": "q = (0, 1/13, 0)", "equivalent_wavevectors": 2, "frequency_cm-1": 18, "speed_km_per_s": 2.9, "lifetime_ps": 190, "percent_of_heat": 3.8}, {"branch": 3, "at": "q = (1/13, 0, 0)", "equivalent_wavevectors": 2, "frequency_cm-1": 32, "speed_km_per_s": 4.7, "lifetime_ps": 51, "percent_of_heat": 2.8}, {"branch": 3, "at": "q = (0, 0, 1/3)", "equivalent_wavevectors": 2, "frequency_cm-1": 28, "speed_km_per_s": 5.2, "lifetime_ps": 49, "percent_of_heat": 2.3}, {"branch": 3, "at": "q = (0, 1/13, 1/3)", "equivalent_wavevectors": 4, "frequency_cm-1": 42, "speed_km_per_s": 4.9, "lifetime_ps": 24, "percent_of_heat": 2.2}, {"branch": 3, "at": "q = (1/13, 0, 1/3)", "equivalent_wavevectors": 4, "frequency_cm-1": 41, "speed_km_per_s": 4.6, "lifetime_ps": 26, "percent_of_heat": 2.1}, {"branch": 3, "at": "q = (1/13, 1/13, 1/3)", "equivalent_wavevectors": 8, "frequency_cm-1": 52, "speed_km_per_s": 4.5, "lifetime_ps": 13, "percent_of_heat": 1.8}, {"branch": 2, "at": "q = (1/13, 1/13, 1/3)", "equivalent_wavevectors": 8, "frequency_cm-1": 29, "speed_km_per_s": 2.7, "lifetime_ps": 36, "percent_of_heat": 1.8}], "heat_capacity_weighted_anharmonic_linewidth_percent_of_frequency": 3.6, "cubic_forces_at_classical_thermal_displacements_percent_of_harmonic": 18, "four_phonon_percent_of_heat_carrying_phonons_scattering": 5, "tunnelling_percent_of_conductivity": 6}, "structure": {"cell": {"a": 3.806, "b": 4.063, "c": 21.003}, "sites": [["Ba", "2a", 0, 0, 0], ["Ba", "4i", 0, 0, 0.1845], ["Cu", "4i", 0, 0, 0.4065], ["O", "2c", 0.5, 0.5, 0], ["O", "4i", 0, 0, 0.3147], ["O", "4j", 0.5, 0, 0.095]], "relaxed_in": "r²SCAN", "starting_structure": "a calculated one, made by putting other elements into a structure from the Materials Project or the Crystallography Open Database and relaxing it with the learned potential PET-OMat"}, "ground_state": {"method": "r²SCAN", "program": "dft", "energy_above_hull_meV_per_atom": 26, "magnetic_order": "antiferromagnetic"}, "notes_on_the_results": {"notes": ["The forces are those of the antiferromagnetic state that was calculated, at 0 K. Its spins then have less symmetry than the crystal, so the fit averages the force constants over their domains, and misses the harmonic forces by 1.5%. Heat that the spins carry is left out, and so is their scattering of phonons. That scattering would lower the lattice's part, above all where the spins are disordered. In our test at 300 K, MnF₂, MnO and MnTe, and NiO and Fe₂O₃ with a U, came out at 0.7 to 1.4 times their measured conductivities, but Cr₂O₃ at 3.4 times.", "The conductivity would be 5% higher without four-phonon scattering, and 1% lower in the relaxation-time approximation.", "Our own correction for the longest sound waves, which phono3py's mesh samples poorly, gives 13% of the conductivity.", "Tunnelling isn't calculated again for the mean values without four-phonon scattering, with one isotope of each element and in grains, but is held at 0.29 W/(m K).", "By the fitted force constants, the lowest optical mode at Γ is 69 cm⁻¹, moving the atoms mostly along a, with 73% of its kinetic energy on Ba (73% on Ba2), 15% on Cu and 12% on O; and the lowest mode of the waves that double the cell, at the zone-boundary point q = (0, 0, 1), is 31 cm⁻¹, moving the atoms mostly along a, with 62% of its kinetic energy on Ba (37% on Ba1 and 24% on Ba2), 24% on Cu and 14% on O. Under 40 cm⁻¹ the fit can be off by tens of cm⁻¹, and can hide a weak instability.", "A separate calculation of its harmonic spectrum, by frozen waves, found no imaginary mode at its own wavevectors.", "The remaining notes are on the crystal's structure and ground state.", "Without a U, the gap in r²SCAN of a compound with moments on an open d shell can be several times too narrow."]}, "run_times": {"this_property": ["Drawing of randomly displaced supercells: 2 s on 4 vCPUs (Intel Xeon).", "r²SCAN single point, 68 runs (spin-polarised): from 18 s (60 atoms, 6 k-points) to 2.2 min (100 atoms, 12 k-points) on 16 vCPUs, summing to 65 min.", "PBEsol+U single point, 4 runs (20 atoms, spin-polarised): from 10 s (24 k-points, light settings) to 14 s (32 k-points) on 4 vCPUs (AMD EPYC), summing to 49 s.", "PBEsol+U single point, 2 runs (20 atoms, spin-polarised): 23 s (160 k-points) and 36 s (135 k-points) on 16 vCPUs (AMD EPYC).", "PBEsol+U search for the lowest filling of the orbitals, 2 runs (20 atoms, 10 k-points, spin-polarised, light settings): 8 to 11 s each on 4 vCPUs (AMD EPYC).", "PBEsol+U relaxation (20 atoms, 64 k-points, spin-polarised, 6 steps): 20 s on 16 vCPUs (AMD EPYC).", "PBEsol+U single point with band energies, 3 runs (20 atoms, 135 k-points, spin-polarised): from 19 s (bands at 30 k-points) to 36 s (bands at 126 k-points) on 16 vCPUs (AMD EPYC), summing to 77 s.", "PBEsol+U DFPT permittivity and Born charges with their ground state (20 atoms, 72 k-points, 144-point k-mesh for the field's response in a reduced basis, spin-polarised): 6.9 min on 16 vCPUs (AMD EPYC).", "phono3py and FourPhonon, phonon Boltzmann transport with three-phonon scattering and randomly sampled four-phonon processes, after a fit of force constants to given forces (10 atoms, 1,014 three-phonon q-points): 5.2 min on 16 vCPUs (Intel Xeon).", "Together these used 21 vCPU-hours."]}}